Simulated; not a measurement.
{"formula": "VIr3In2", "space_group": "P4/mmm", "property": "Mössbauer parameters", "of": {"nucleus": "193Ir"}, "method": {"name": "r²SCAN", "program": "dft", "known_error": "These runs use the DFT code's usual PAW data, as the ground state did."}, "notes": ["The hyperfine field rests on the calculated magnetic order, leaves out its orbital and dipolar parts, which can be as large, and isn't given as a value. It has hardly been tested at this nucleus, and may be several times off.", "Spin–orbit coupling is left out, which can move the gradients at and beside Ir and In. In our tests it moved some heavy elements' by next to nothing, and Bi's in Bi₂Se₃ by over half.", "The gradients are those of the magnetic state, whose order, uneven filling of the orbitals or slight distortion can give a site a gradient or an asymmetry that the structure's symmetry forbids.", "The remaining notes are on the crystal's structure and ground state.", "r²SCAN can give a metal moments that are too large, or that the real one lacks, and can choose the wrong order."], "caution": "The crystal's structure or ground state is in some doubt; see the notes after the results.", "structure": {"cell": {"a": 2.938, "c": 10.974}, "sites": [["V", "1a", 0, 0, 0], ["Ir", "1d", 0.5, 0.5, 0.5], ["Ir", "2h", 0.5, 0.5, 0.1447], ["In", "2g", 0, 0, 0.328]], "relaxed_in": "r²SCAN", "starting_structure": "a guess, made by putting other elements into a known structure and scaling its cell"}, "values": {"sites": {"Ir1": {"isomer_shift_mm_per_s": -1.14, "quadrupole_splitting_mm_per_s": 3.07, "Vzz_1e21_V_per_m2": 19.9, "asymmetry": 0, "Vzz_axis": "along c", "contact_hyperfine_field_T": null}, "Ir2": {"isomer_shift_mm_per_s": 0.24, "quadrupole_splitting_mm_per_s": 0.88, "Vzz_1e21_V_per_m2": 5.73, "asymmetry": 0, "Vzz_axis": "along c", "contact_hyperfine_field_T": null}}, "mean_isomer_shift_mm_per_s": -0.22}, "ground_state": {"method": "r²SCAN", "program": "dft", "energy_above_hull_meV_per_atom": 138, "magnetic_order": "antiferromagnetic", "kind_of_order_is_decided_in_this_method": false}, "notes_on_the_results": {"notes": ["The parameters are for atoms at rest. Velocities are for the γ ray of 73 keV. The splitting has the sign of eQVzz, for the ground level's tabulated quadrupole moment Q of +751 mb (Stone, IAEA, INDC(NDS)-0833, 2021). A site's number counts its element's sites in the structure's order.", "At Ir1 the calculation gives a contact hyperfine field of zero.", "At Ir2 the calculation gives a contact hyperfine field of size 23.1 T.", "By Löwdin's projections in the DFT code, Ir1's d orbitals hold 8.24 electrons, and dxy + dx²−y² − (dxz + dyz)/2 − dz² is −0.08, with z along the axis of Vzz; Ir2's d orbitals hold 8.06 electrons, and dxy + dx²−y² − (dxz + dyz)/2 − dz² is −0.15, with z along the axis of Vzz. These counts move charge from anions to cations, so they compare only between sites with like neighbours, and to about 0.03 electron. A positive imbalance makes Vzz more positive, but uneven p orbitals, which aren't counted, often outweigh it.", "The isomer shift is against Ir metal, from the density at the nucleus by a straight line that is fitted to the measured shifts of 7 sites. So few sites make the known error itself unsure, and five of them are complex ions, which we calculated in salts of our own choice.", "The remaining notes are on the crystal's structure and ground state.", "The crystal's relaxation moved far from the starting structure.", "The magnetic order is undecided, since the lowest states are too close to rank with confidence."]}, "run_times": {"this_property": ["r²SCAN single point with electric field gradients (12 atoms, 900 k-points, spin-polarised): 3.9 min on 4 vCPUs (Intel Xeon).", "r²SCAN single point with electric field gradients on a coarser k-mesh as a check (12 atoms, 576 k-points, spin-polarised): 2.7 min on 4 vCPUs (Intel Xeon).", "r²SCAN single point (12 atoms, 576 k-points, spin-polarised): 23 s on 16 vCPUs (AMD EPYC).", "Together these used 33 vCPU-minutes."]}}